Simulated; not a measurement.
{"step": "MoOCl4* + Si* → MoOCl3* + SiCl*", "covered_by": "Si*, 12 in the cell, or 8.9 a nm²", "face": "Mo₃Si(110)", "about": "Part of a network of reactions for the thermal atomic layer deposition of Mo3Si on itself. The slab was cut from the crystal at rev-vdW-DF2's lattice (a = 4.891 Å), and is 6.7 Å thick, with its lowest 44% of atoms held and Si outermost. In rev-vdW-DF2 it had the lowest surface energy of 15 endings of 5 low-index faces that aren't polar, each in its smallest cell, at chemical potentials midway between those of the film's equilibria with its two neighbouring solids. In rev-vdW-DF2's tests of this slab with Cl, CO and an adatom, a finer k-mesh than the energies' moved an energy of adsorption by up to 0.008 eV (0.5%), a wider cell (where the site was the same) by 0.005 eV (0.3%), and more held layers by 0.05 eV (3.1%), where the percentages are of those energies' mean size.", "method": "Plane-wave PAW DFT in our DFT code. rev-vdW-DF2 made the structures and vibrations, from starts that learned potentials proposed, and r²SCAN+rVV10, optB88-vdW and RPBE are single points on those structures. optB88-vdW is close kin to rev-vdW-DF2, so their agreement shows little. RPBE has no dispersion, so it binds large fragments too weakly, to the slab and to each other. A star marks what is adsorbed. Energies are electronic, with no zero-point energy unless they say so. PET-MAD ran with D3 dispersion. The slab is Mo48Si24, with its lowest 32 atoms held, in a cell of 1.35 nm² by 27.5 Å, with a dipole correction. Its k-mesh is 2×2 shifted for structures and 3×3 shifted for energies, which are extrapolated from a Gaussian smearing of 0.2 eV. Each energy had a search for lower electronic states. rev-vdW-DF2's also tested for a magnet, and the other methods have spin only where it found one. In a bond or a structure the slab's atoms are marked (s) and the layer's (l), and z is from the slab's highest atom under the layer alone. Atoms count as bonded within 1.22 times the sum of their covalent radii plus 0.1 Å, and hollows of different stacking aren't told apart. Wavenumbers are with the slab held still, so by the reduced mass the stretch of a bond to one of its atoms is too low, by up to about half where that atom is much the lighter. The layer is held still too, so the stretch of a heavy atom's bond to one of its light atoms can be several times too low. The layer serves as the surface. Its atoms stay near their places in the lowest arrangement found in which all touch the slab, and none of the slab's moves by over about 1.8 Å. Each energy is taken against that layer alone. Whatever the equation names is added to the whole layer. Whether such a layer would form, or last at a process's temperature, isn't tested here. Each reactant and product is at its lowest found, in a cell of its own with the whole layer. But MoOCl4* was sought by landing the free molecule, so a lower form may lie behind a barrier. A path may pass through such a form, and the values still count from the given one.", "the_layer_alone_in_rev-vdW-DF2": {"copies_by_their_bonds": {"Si to 3 Mo and 2 Si": 6, "Si to 2 Mo and 2 Si": 4, "Si to 3 Mo and 1 Si": 2}, "contacts_of_bonding_length_between_copies": {"Si–Si": 9}}, "search": "The learned potential PET-MAD began 18 scans and 40 guesses with the bonds half made, and refined the lowest. DFT tried 1 of its lowest paths, and a lower one may exist. Moves between sites are taken to be faster than the step.", "known_errors": ["Against 15 barriers of small molecules on Ru, Rh, Ir and NiAl, derived from measurements (three are those of functionals that match molecular beams, one of them RPBE), the mean absolute error was 0.41 eV (46% of the mean size) in rev-vdW-DF2, 0.50 (55%) in r²SCAN+rVV10, 0.35 (39%) in optB88-vdW and 0.16 (18%) in RPBE. On average rev-vdW-DF2 put the 7 from the gas 0.56 eV (77%) too low, the 5 splittings on the surface 0.29 eV (31%) too low and the 3 recombinations 0.28 eV (22%) too high. In rev-vdW-DF2, 29 differences between them of over 0.2 eV (0.87 on average) were 58% off, and 86% had the right sign. So rev-vdW-DF2 missed our pass mark (0.2 eV and 25%, with differences under 50% off and 85% right in sign). RPBE met it. Trends between faces are barely tested. No measured case had a halogen, a precursor or a large ligand, or was on Mo or a silicide.", "In all 26 whole reactions that were checked against tabulated enthalpies (of metal halides, carbonyls and RuO₄), all four methods put the way from the gaseous precursor to the film too far uphill, by a mean 1.6 to 1.9 eV a molecule (47% to 57% of the mean size). Their spread doesn't show this error, and how it's shared among the steps is unknown.", "That check is of clean faces. Among spectators only two values were checked, water's binding among O on Ru and CO's barrier to burning among O on Rh (with 0.44 of a layer, against the measured 0.5), and the mean absolute error was 0.18 eV (20% of the mean size) in rev-vdW-DF2, 0.33 (37%) in r²SCAN+rVV10, 0.18 (21%) in optB88-vdW and 0.27 (30%) in RPBE. These are too few for a pass.", "A lower arrangement may exist. A fragment that is no step's reactant has seldom had such a start.", "Of 161 random states and tops on covered faces, a search twice as long from another seed found one lower by over 0.1 eV for 29 (18%), by 1.12 eV at most, and only a higher one for 25. It found one for 1 of the 2 that had none.", "In 14 random cases with no spin in the narrower cells, VASP's r²SCAN+rVV10 gave the saddles' heights over their two ends within 0.008 eV of this program's on average (1.0% of their mean size), and 0.04 eV at worst."], "outcome": "On the lowest proposed path DFT couldn't converge this step's saddle, so the barrier is only an estimate, which may be too high or too low. The top is no stationary point: DFT relaxed it with its reacting coordinates held where PET-MAD's path was highest, and with springs on any other bond within the adsorbate that was about to part. ", "top_above_the_reactants_eV": {"clean": {"rev-vdW-DF2": 0.64, "r²SCAN+rVV10": 0.73, "optB88-vdW": 0.67, "RPBE": 0.49}}, "in_rev-vdW-DF2": {"apart": {"MoOCl4*": "Mo to 1 Si; Cl to 1 Si (×3); O to 1 Si", "Si*": "Si to 1 Mo and 3 Si"}, "at_the_top": {"bonds_to_the_slab_Å": {"O6–Si(l)": [1.66], "Si7–Si(l)": [2.39, 2.49, 2.52], "Si7–Si(s)": [2.44]}, "own_bonds_Å": {"Mo1–Cl3": 2.27, "Mo1–Cl4": 2.27, "Mo1–Cl5": 2.25, "Mo1–O6": 1.87, "Cl2–Si7": 2.14}, "bader_charge_e": -1.01, "bader_charges_e": {"Mo1": 1.85, "Cl2": -0.71, "Cl3": -0.49, "Cl4": -0.46, "Cl5": -0.44, "O6": -1.33, "Si7": 0.57}, "work_function_eV": {"the_layer_alone": 4.97, "with_it": 5.21}, "moment_of_the_cell_μB": 1.95, "wavenumbers_cm-1": "46i 23 33 40 42 64 80 84 103 116 145 164 176 235 246 282 374 380 420 440 784", "structure_Å": "Mo1 0.00 0.00 4.35; Cl2 2.99 1.30 4.01; Cl3 1.22 -1.90 4.11; Cl4 -2.03 -0.99 4.60; Cl5 0.24 1.07 6.31; O6 -0.39 1.08 2.88; Si7 3.98 0.78 2.18; Si(l) -0.86 1.62 1.38; Si(s) 2.97 0.76 -0.05; Si(l) 4.22 2.93 0.89; Si(l) 6.08 0.27 0.94; Si(l) 3.13 -1.33 1.45"}}, "notes": ["The equation's Si* is a further atom on the whole layer, which is often bound more weakly than the layer's own, and its coverage isn't the layer's. Handing the same piece to the layer's own atoms is another step, the plain splitting.", "MoOCl4* is bound differently on the clean face (Mo to 2 Mo and 1 Si; Cl to 1 Mo (×2); Cl to 1 Si; O to 1 Mo and 1 Si), so the two faces' values are of unlike states.", "MoOCl4* is taken as it lands from the gas, with no full bond from its Mo to the slab. A form with one may be much lower, and may be the one in which it lands on another face.", "The two faces' tops are bound in unlike ways, so their difference includes a change of path.", "Where a top lies below the reactants or the products, the barrier is only the rise to the higher of those."], "doubts": ["Some of these results are doubtful; see the notes after them."], "notes_on_the_results": {"doubts": ["In rev-vdW-DF2 1 of 5 starts of MoOCl4* didn't stay as they were. The lowest of those became MoOCl2* + 2 Cl*, 1.60 eV below the given state, which may be short-lived.", "On PET-MAD 16 of 112 starts of MoOCl4* broke up, so it may split as it lands. Its state is only the lowest that stayed whole."]}, "run_times": ["a search for a fragment's layers with the learned potential PET-MAD (104 atoms): 2,033 s on 16 vCPUs (AMD EPYC).", "anneals by molecular dynamics, and relaxations with a learned potential, and not DFT (84 atoms): 94 s on one shared H100.", "relaxations with a learned potential, and not DFT (84 atoms): 1 s on one shared H100.", "rev-vdW-DF2 relaxation of a slab in our DFT code, 5 runs (84 atoms): 54 to 101 s each on 16 vCPUs (AMD EPYC, Intel Xeon).", "rev-vdW-DF2 single point on a slab in our DFT code, with a search for lower electronic states, 4 runs (84 to 91 atoms): 39 to 488 s each on 16 vCPUs (AMD EPYC, Intel Xeon).", "a search for a fragment's poses with the learned potential PET-MAD (90 atoms): 768 s on 16 vCPUs (Intel Xeon).", "a search for a step's saddles with the learned potential PET-MAD (91 atoms): 2,028 s on 16 vCPUs (AMD EPYC).", "rev-vdW-DF2 search for a saddle and its ends in our DFT code, with the learned potential PET-MAD choosing the steps (91 atoms): 2,972 s on 16 vCPUs (Intel Xeon).", "r²SCAN+rVV10 single point on a slab in our DFT code, with a search for lower electronic states, 2 runs (84 to 91 atoms): 598 to 1,239 s each on 16 vCPUs (Intel Xeon).", "optB88-vdW single point on a slab in our DFT code, with a search for lower electronic states, 2 runs (84 to 91 atoms): 51 to 459 s each on 16 vCPUs (AMD EPYC).", "RPBE single point on a slab in our DFT code, with a search for lower electronic states, 2 runs (84 to 91 atoms): 39 to 354 s each on 16 vCPUs (AMD EPYC).", "rev-vdW-DF2 force constants of an adsorbate by finite differences in our DFT code, 2 runs (91 atoms): 566 to 689 s each on 16 vCPUs (AMD EPYC)."]}